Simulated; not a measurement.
{"title": "Selective deposition: MoCl₅ [molybdenum pentachloride] on a layer of the inhibitor HCOOH [formic acid] on bare W(110)", "layer": {"each_molecule_binds_by": "HCOOH → CHO₂* + ½ H₂", "molecules_in_the_full_cell": 11, "molecules_per_nm2": 7.4, "note": "The layer is taken as given here, whether or not it would form and last at a process's temperature."}, "notation": "A star marks what is bound to the surface, and an inhibitor's group is written as its formula in square brackets.", "series": [{"series": "Selective deposition: MoCl₅ [molybdenum pentachloride] on a layer of HCOOH [formic acid] on each surface", "what_changes": "the surface"}, {"series": "Selective deposition: each precursor on a layer of HCOOH [formic acid] on bare W(110)", "what_changes": "the precursor"}, {"series": "Selective deposition: MoCl₅ [molybdenum pentachloride] on a layer of each inhibitor on bare W(110)", "what_changes": "the inhibitor"}], "method": {"slab": "The slab was cut from the bulk crystal, with 4 atomic layers. The lowest 2 are held at the bulk's places. Its pattern was then repeated in a wider cell. Learned potentials proposed the layer's packing. For this record DFT relaxed all but the 42 held atoms of the slab's 128 (W₈₄C₁₁H₁₁O₂₂), in a periodic cell of 12.94 by 12.94 Å at 118° (1.48 nm²) that is 27.5 Å high. Those atoms and that height are the full layer's.", "dft": "Plane-wave PAW DFT, with a cutoff of 540 eV (around which the plane waves fade out), a 2×2 mesh of k-points shifted from Γ by 0.5 and 0.5 of a step, Gaussian smearing of 0.2 eV and a dipole correction. Each gas is one molecule in a box, at the same cutoff. Structures were converged on r²SCAN+rVV10's own forces, to 0.05 eV/Å, or at worst 0.1, unless a doubt says otherwise, by our optimiser, in which a learned potential only chooses the next point. Each energy is then a single point with a search for lower electronic states, magnetic ones included. The values in optB88-vdW and rev-vdW-DF2 are such single points on r²SCAN+rVV10's structures, and not those methods' own minima or saddles.", "search": "The structures were proposed by the potential PET-MAD (PET-MAD-S 1.6, learned from r²SCAN without spin), with D3(BJ) added. For binding, the whole precursor was dropped on the layer from up to 32 starts, and the lowest were briefly annealed with the layer. A reaction's own start counts as bound too, unless the potential's way in to it has a hump that would hinder it. A lower start behind such a hump is noted, or listed as a reaction if it binds by over 1.8 eV. Each search's energies count from the lowest, in DFT, of a few forms of the layer alone, among them any lower one that it had itself made. These reactions were searched, unless a note says otherwise: the sort that is fastest on the clean face and up to two others, at the roomiest places that the layer leaves, and the likeliest of a few sorts of attack on the inhibitor. For each, the precursor was lowered into the layer from up to 32 starts, held with its bonds half made, and annealed. The lowest structures were climbed to saddles, or scanned along those bonds. Where the top was low, the precursor was also drawn back out by stages, to look for a higher point on its way in. DFT then converged the best path's top and its products, but didn't follow the path between them. A saddle has a negative curvature in DFT along the reacting bonds, and may have soft unstable motions besides. Where none was reached, the top is a structure that springs held, without the springs' energy, which can lie above or below the true saddle. Where the way in has a top too, the values are for the one whose free energy at 500 K is estimated to be higher, and each rate takes whichever is higher by its own method and temperature. A second learned potential also annealed some of the best structures, and its structure is used where DFT found that clearly lower. A lower pose or path, or another reaction altogether, may exist.", "warnings": "The optimiser's points go through the program's interface for dynamics, which can warn of a trajectory's energy whenever the search jumps to an unrelated structure. A real change of electronic state at a given structure shows against its single point, and is then listed as a doubt.", "states": "All of these are r²SCAN+rVV10's, unless a key names another method. An atom's number is its place in the cell, and a bonded neighbour is any atom within about 1.3 times the sum of the covalent radii, which at a saddle can be a mere contact. Energies count from the surface before the step, with any arriving gas far away. Atoms' moments are Hirshfeld's. The dipole is the whole cell's, and is positive where its positive end is on top. The room above a site is the mean distance to the inhibitors' nearest heavy atom from points 1.5, 3 and 4.5 Å above it, each counted up to 6 Å. Positions are those of the precursor and the atoms that hold it, with the vacuum along +z.", "rates": "Rates are by transition-state theory, from each named method's energies on r²SCAN+rVV10's structures, with a value for each temperature. The spread is the range of the methods' logarithms. rev-vdW-DF2 and optB88-vdW are close kin, so their agreement shows little. Gases are ideal, with their translation, rigid rotation, symmetry number and spin. Vibrations from the clean face are r²SCAN+rVV10's harmonic ones for the same sort of state without the inhibitor, so they leave out any entropy that crowding takes. Estimated vibrations come from a rule of ours, which turns a gas's rigid motions into soft vibrations and is fitted to calculated ones, so their prefactors are only typical ones. On 919 calculated states, most of them outside that fit, it misses the free energy's thermal part by 12% on average (about 13-fold in a rate at 280 °C), and by far more with bulky ligands, so it's shifted to match a like calculated state where there is one. Every site is taken to cover 0.2 nm², to match the calculated one, to ignore its neighbours and to trap each molecule that strikes it while it's empty. Desorption follows from that by detailed balance. “At once” marks a constant over kT/h, about 10¹³ s⁻¹, where this theory fails and no spread is given. A reaction's rate is how fast an unreacted site is converted for good, if that were its only reaction. A product can fall back until its by-product leaves, or until a further step uses it up, which is assumed to take a second. Only the time that a site spends unreacted is counted, so a rate can exceed that step's. The rate includes the wait for a molecule, so it can't exceed the collisions, and methods that all reach that limit may still differ on the barrier. Tunnelling, other conformers and a weakly bound molecule's free gliding are left out, so the spread isn't the whole error. These are single steps on an ideal face, and not rates of growth."}, "known_errors": ["This method's transition states missed our check against measurements: r²SCAN+rVV10 put 18 of 19, mostly of small molecules on silicon and metals, lower against the gas than experiments do, and was off by 0.38 eV on average (76% of their mean size, or 3.7 decades in a rate at 250 °C), and rev-vdW-DF2 by 0.30 eV (59%). A second check judged r²SCAN+rVV10's mean errors by pass marks that we fixed beforehand. Its measurements are mostly of small molecules, and its desorptions mostly of weakly bound ones, near 200 K. The 55 free-energy barriers to desorption from metals were 22% off, mostly too high, which passes, but is no better than guessing one value for all (rev-vdW-DF2 was 30% off, mostly too low, and misses). Without Au and Ag r²SCAN+rVV10's error is 32%, which would miss. The 31 on bare oxides and graphite were 18% off, which passes (rev-vdW-DF2 was 29% off, and misses). The 20 prefactors of desorption were 1.5 decades off, mostly too high, which only just passes, but is no better than guessing one value for all. The 16 free-energy barriers to a first reaction on metals were 26% off, mostly too low, which misses (rev-vdW-DF2 was 26% off, mostly too low, and misses). The 14 free-energy barriers to a layer's decomposition on metals were 51% off, mostly too high, which misses, and is no better than guessing one value for all (rev-vdW-DF2 was 50% off, and misses). The worst was four times too high, in a perfect layer that left its fragments no free site, and 3 more layers gave no value. The 10 chances that a precursor reacts at a collision were 4.2 decades off, too high in 8, which misses, and is no better than guessing one value for all (rev-vdW-DF2 was 4.0 decades off, too high in 8, and misses). About half of those references are our estimates from the dose that saturates a face, whereas the calculation is for its best site. The 12 chances that H₂ or CH₄ reacts at a collision with a metal were 1.6 decades off, too high in 12, which passes (rev-vdW-DF2 was 1.0 decades off, too high in 10, and passes). The 43 full layers' densities were 27% off, which misses. On metals the outcome was right for 42 of 43 molecules that react on heating, and 18 of 27 that leave whole, which misses. Another 5 of its slowest cases hadn't ended. No rate was checked for a precursor of Mo, Ru or Hf, on a native oxide, or for any precursor on a layer.", "The layer is one packing in a small periodic cell, on an ideal slab, and a missing molecule repeats in every cell. A real layer has a range of gaps, and boundaries and dirt, and can spread aside to make room. A co-reactant can also change it, as by hydrolysing a silane's remaining ligands. So these numbers don't say whether a real film grows. No barrier in a layer has been checked against a measurement.", "Forty cases on layers were searched again, from another seed and with twice the effort. In r²SCAN+rVV10, 76 bound states moved by 0.06 eV on average (5% of the binding), and three were lower by 0.2 to 0.9 eV. 126 reactions' tops moved by 0.15 eV (13% of their mean distance from the gas's level): 12 were lower by 0.2 to 1.3 eV, and 14 higher by 0.2 to 1.0. So the fastest rate at 250 °C moved over a hundredfold on 17 of 75 faces. Both searches share their potentials and their rules for sites, and can miss the same path.", "Outside the rates, energies are electronic ones, extrapolated to no smearing, with no zero-point, thermal or entropy terms and no spin–orbit coupling. They hold for this slab and coverage, and the slab's size wasn't varied for this case.", "These are calculated steps on ideal slabs, and no forecast of whether or where a film grows, even where the methods agree. A rule that we built on such steps called 22 of 50 published cases of selective deposition rightly (44%), where always saying “no selectivity” gets 25."], "on_the_full_layer": {"the_layer_alone": {"room_above_the_roomiest_site_Å": 1.3, "work_function_eV": 3.64, "dipole_e_Å": 1.13}, "binding": {"value": {"quantity": "adsorption energy of the whole precursor, which is negative where it binds", "eV": {"r²SCAN+rVV10": -1.99, "optB88-vdW": -1.89, "rev-vdW-DF2": -1.68}, "agreement": "The slab's 3 methods with dispersion agree on the sign, and span 0.31 eV, or 16% of r²SCAN+rVV10's value."}, "held_by": "bonding of its Mo to an inhibitor's O", "shortest_distances_Å": {"its Mo to an inhibitor's O": 2.13}, "height_of_its_Mo_above_the_undisturbed_layer's_highest_heavy_atom_Å": 1.8, "bader_charge_of_the_bound_molecule_e": -0.59}, "reactions": [{"sort": "scission of its Mo–Cl bond", "equation": "MoCl₅ → MoCl₄* + Cl*"}, {"sort": "an attack at the O that anchors the inhibitor, with a ligand going to the face's W", "equation": "[CHO₂]* + MoCl₅ → Cl* + [CHO₂]MoCl₄*", "outcome": "DFT converged a saddle, which in the learned potential leads from the whole precursor to the products. On the way in between the inhibitors, the potential found no hump that lay above both its own top of the reaction and a level 1.1 eV under the gas.", "values": [{"quantity": "energy of the saddle, from the layer and the gas apart", "eV": {"r²SCAN+rVV10": -0.46, "optB88-vdW": -0.45, "rev-vdW-DF2": -0.18}, "agreement": "The slab's 3 methods with dispersion agree on the sign, and span 0.28 eV, or 61% of r²SCAN+rVV10's value."}, {"quantity": "barrier, from the bound precursor to the saddle", "eV": {"r²SCAN+rVV10": 1.53, "optB88-vdW": 1.44, "rev-vdW-DF2": 1.5}, "agreement": "The slab's 3 methods with dispersion span 0.09 eV, or 6% of r²SCAN+rVV10's value."}, {"quantity": "reaction energy with all the products on the surface, from the layer and the gas apart", "eV": {"r²SCAN+rVV10": -1.54, "optB88-vdW": -1.33, "rev-vdW-DF2": -1.14}, "agreement": "The slab's 3 methods with dispersion agree on the sign, and span 0.40 eV, or 26% of r²SCAN+rVV10's value."}], "states": [{"state": "the reaction's top", "energy_eV": -0.46, "lengths_Å": {"Mo129–O115": 2.67, "Mo129–Cl130": 2.31, "Cl130–W76": 5.42, "O115–W76": 3.23}, "height_of_its_Mo_above_the_undisturbed_layer's_highest_heavy_atom_Å": 1.4, "bonded_neighbours_Å": {"W76": "10 W at 2.62 to 3.15", "O115": "C114 1.24", "Mo129": "Cl131 2.23, Cl132 2.31, Cl130 2.31, Cl133 2.37, Cl134 2.40", "Cl130": "Mo129 2.31"}, "bader_charges_e": {"W76": 0.11, "O115": -1.23, "Mo129": 1.99, "Cl130": -0.53}, "moments_muB": {"cell": 1.7, "W76": 0.0, "O115": 0.0, "Mo129": 1.4, "Cl130": 0.02}, "work_function_eV": 5.76, "dipole_e_Å": -0.61}, {"state": "the products on the surface", "energy_eV": -1.54, "lengths_Å": {"Mo129–O115": 2.11, "Mo129–Cl130": 5.5, "Cl130–W76": 2.32, "O115–W76": 5.07}, "height_of_its_Mo_above_the_undisturbed_layer's_highest_heavy_atom_Å": 1.6, "bonded_neighbours_Å": {"W76": "Cl130 2.32, 10 W at 2.72 to 3.20", "O115": "C114 1.25, Mo129 2.11", "Mo129": "O115 2.11, O127 2.11, Cl131 2.26, Cl132 2.27, Cl133 2.39, Cl134 2.40", "Cl130": "W76 2.32"}, "bader_charges_e": {"W76": 0.36, "O115": -1.24, "Mo129": 2.11, "Cl130": -0.53}, "moments_muB": {"cell": 1.75, "W76": 0.0, "O115": 0.02, "Mo129": 1.42, "Cl130": 0.0}, "work_function_eV": 5.67, "dipole_e_Å": -0.54}], "positions_Å": {"the reaction's top": "W76 10.22 1.67 12.59; C114 8.69 0.81 15.73; O115 9.71 1.51 15.77; Mo129 10.35 1.93 18.32; Cl130 12.49 1.59 17.51; Cl131 10.74 2.01 20.52; Cl132 8.11 2.48 18.27; Cl133 9.96 -0.40 18.41; Cl134 10.80 4.28 18.13"}}], "rates": {"celsius": [250, 400, 550], "gas_pressure_Pa": 10, "log10_collisions_with_a_site_per_second": [4.1, 4.1, 4.0], "the_whole_molecule": {"vibrations": "estimated", "entropy_of_adsorption_J_per_mol_K_at_400_C_and_1_bar": -207, "desorption": {"log10_prefactor_per_second_at_400_C": 18.7, "arrhenius_activation_energy_eV_at_400_C": {"r²SCAN+rVV10": 1.91, "rev-vdW-DF2": 1.6, "optB88-vdW": 1.81}, "log10_rate_constant_per_second": {"r²SCAN+rVV10": [0.2, 4.4, 7.0], "rev-vdW-DF2": [3.2, 6.7, 8.8], "optB88-vdW": [1.3, 5.2, 7.6], "spread": [3.0, 2.3, 1.8]}}, "log10_share_of_sites_taken_if_it_did_not_react": {"r²SCAN+rVV10": [0.0, -0.5, -2.9], "rev-vdW-DF2": [0.0, -2.6, -4.8], "optB88-vdW": [0.0, -1.1, -3.6], "spread": [0.0, 2.1, 1.9]}}, "reactions": [{"equation": "MoCl₅ → MoCl₄* + Cl*"}, {"equation": "[CHO₂]* + MoCl₅ → Cl* + [CHO₂]MoCl₄*, where the inhibitor's group is in square brackets", "note": "By r²SCAN+rVV10 at 250 °C its product mostly falls back, so its rate rests on the assumed further step, and would be higher if that is quicker.", "vibrations": "estimated", "over_its_transition_state_from_the_bound_molecule": {"log10_prefactor_per_second_at_400_C": 13.2, "arrhenius_activation_energy_eV_at_400_C": {"r²SCAN+rVV10": 1.59, "rev-vdW-DF2": 1.56, "optB88-vdW": 1.5}, "log10_rate_constant_per_second": {"r²SCAN+rVV10": [-2.1, 1.3, 3.5], "rev-vdW-DF2": [-1.8, 1.5, 3.7], "optB88-vdW": [-1.2, 2.0, 4.0], "spread": [0.9, 0.7, 0.5]}}, "log10_reverse_rate_constant_per_second": {"r²SCAN+rVV10": [1.8, 4.2, 5.6], "rev-vdW-DF2": [3.0, 5.1, 6.4], "optB88-vdW": [3.7, 5.6, 6.8], "spread": [1.9, 1.4, 1.2]}, "log10_rate_of_first_reaching_its_product_per_site_per_second": {"r²SCAN+rVV10": [-2.1, 0.9, 0.6], "rev-vdW-DF2": [-1.8, -1.0, -1.1], "optB88-vdW": [-1.2, 0.9, 0.5], "spread": [0.9, 1.9, 1.7]}, "log10_rate_per_site_per_second_if_it_were_the_only_reaction": {"r²SCAN+rVV10": [-3.9, -3.3, -5.1], "rev-vdW-DF2": [-4.9, -6.1, -7.5], "optB88-vdW": [-4.9, -4.7, -6.3], "spread": [1.0, 2.8, 2.4]}}]}}, "on_the_layer_with_one_molecule_missing": {"the_layer_alone": {"room_above_the_roomiest_site_Å": 2.8, "work_function_eV": 3.09, "dipole_e_Å": 1.59}, "binding": {"value": {"quantity": "adsorption energy of the whole precursor, which is negative where it binds", "eV": {"r²SCAN+rVV10": -2.3, "optB88-vdW": -1.98, "rev-vdW-DF2": -1.76}, "agreement": "The slab's 3 methods with dispersion agree on the sign, and span 0.54 eV, or 23% of r²SCAN+rVV10's value."}, "held_by": "bonding of its Cl to the face's W", "shortest_distances_Å": {"its Cl to the face's W": 2.46}, "height_of_its_Mo_above_the_undisturbed_layer's_highest_heavy_atom_Å": 2.5, "bader_charge_of_the_bound_molecule_e": -0.76}, "reactions": [{"sort": "scission of its Mo–Cl bond", "equation": "MoCl₅ → MoCl₄* + Cl*", "outcome": "Its products didn't keep their bonds as DFT relaxed them."}, {"sort": "an attack at the O that anchors the inhibitor, with a ligand going to the face's W", "equation": "[CHO₂]* + MoCl₅ → Cl* + [CHO₂]MoCl₄*", "outcome": "DFT converged a saddle, which in the learned potential leads from the whole precursor to the products. On the way in between the inhibitors, the potential found no hump that lay above both its own top of the reaction and a level 1.1 eV under the gas.", "values": [{"quantity": "energy of the saddle, from the layer and the gas apart", "eV": {"r²SCAN+rVV10": -1.15, "optB88-vdW": -0.9, "rev-vdW-DF2": -0.66}, "agreement": "The slab's 3 methods with dispersion agree on the sign, and span 0.49 eV, or 43% of r²SCAN+rVV10's value."}, {"quantity": "barrier, from the bound precursor to the saddle", "eV": {"r²SCAN+rVV10": 1.16, "optB88-vdW": 1.08, "rev-vdW-DF2": 1.1}, "agreement": "The slab's 3 methods with dispersion span 0.08 eV, or 7% of r²SCAN+rVV10's value."}, {"quantity": "reaction energy with all the products on the surface, from the layer and the gas apart", "eV": {"r²SCAN+rVV10": -1.95, "optB88-vdW": -1.66, "rev-vdW-DF2": -1.49}, "agreement": "The slab's 3 methods with dispersion agree on the sign, and span 0.46 eV, or 24% of r²SCAN+rVV10's value."}], "states": [{"state": "the reaction's top", "energy_eV": -1.15, "lengths_Å": {"Mo125–O105": 2.07, "Mo125–Cl126": 3.01, "Cl126–W67": 2.35}, "height_of_its_Mo_above_the_undisturbed_layer's_highest_heavy_atom_Å": 2.3, "bonded_neighbours_Å": {"W67": "Cl126 2.35, 10 W at 2.71 to 3.19", "O105": "C106 1.28, Mo125 2.07", "Mo125": "O105 2.07, Cl129 2.26, Cl130 2.29, Cl127 2.36, Cl128 2.43", "Cl126": "W67 2.35"}, "bader_charges_e": {"W67": 0.31, "O105": -1.21, "Mo125": 1.95, "Cl126": -0.55}, "moments_muB": {"cell": 2.02, "W67": 0.0, "O105": 0.02, "Mo125": 1.65, "Cl126": 0.01}, "work_function_eV": 5.25, "dipole_e_Å": -0.19}, {"state": "the products on the surface", "energy_eV": -1.95, "lengths_Å": {"Mo125–O105": 2.18, "Mo125–Cl126": 4.67, "Cl126–W67": 2.44}, "height_of_its_Mo_above_the_undisturbed_layer's_highest_heavy_atom_Å": 3.5, "bonded_neighbours_Å": {"W67": "Cl126 2.44, 10 W at 2.64 to 3.19", "O105": "C106 1.25, Mo125 2.18", "Mo125": "O105 2.18, Cl128 2.25, Cl130 2.27, Cl127 2.28, Cl129 2.29", "Cl126": "W67 2.44, W68 2.57"}, "bader_charges_e": {"W67": 0.23, "O105": -1.23, "Mo125": 1.94, "Cl126": -0.59}, "moments_muB": {"cell": 1.99, "W67": 0.0, "O105": 0.03, "Mo125": 1.57, "Cl126": 0.0}, "work_function_eV": 5.02, "dipole_e_Å": 0.0}], "positions_Å": {"the reaction's top": "W67 -0.79 10.94 12.72; O105 -0.18 13.73 16.00; C106 0.85 14.45 15.85; Mo125 -0.58 12.57 17.67; Cl126 -0.82 11.07 15.07; Cl127 -2.87 11.99 17.63; Cl128 1.74 12.96 18.25; Cl129 -1.08 14.20 19.15; Cl130 -0.17 10.46 18.46"}}], "rates": {"celsius": [250, 400, 550], "gas_pressure_Pa": 10, "log10_collisions_with_a_site_per_second": [4.1, 4.1, 4.0], "the_whole_molecule": {"vibrations": "estimated", "entropy_of_adsorption_J_per_mol_K_at_400_C_and_1_bar": -207, "desorption": {"log10_prefactor_per_second_at_400_C": 18.7, "arrhenius_activation_energy_eV_at_400_C": {"r²SCAN+rVV10": 2.22, "rev-vdW-DF2": 1.68, "optB88-vdW": 1.89}, "log10_rate_constant_per_second": {"r²SCAN+rVV10": [-2.8, 2.0, 5.0], "rev-vdW-DF2": [2.5, 6.1, 8.4], "optB88-vdW": [0.4, 4.5, 7.1], "spread": [5.3, 4.1, 3.4]}}, "log10_share_of_sites_taken_if_it_did_not_react": {"r²SCAN+rVV10": [0.0, 0.0, -1.0], "rev-vdW-DF2": [0.0, -2.0, -4.3], "optB88-vdW": [0.0, -0.5, -3.0], "spread": [0.0, 2.0, 3.3]}}, "reactions": [{"equation": "[CHO₂]* + MoCl₅ → Cl* + [CHO₂]MoCl₄*, where the inhibitor's group is in square brackets", "note": "By r²SCAN+rVV10 at 250 °C its product mostly falls back, so its rate rests on the assumed further step, and would be higher if that is quicker.", "vibrations": "estimated", "over_its_transition_state_from_the_bound_molecule": {"log10_prefactor_per_second_at_400_C": 13.2, "arrhenius_activation_energy_eV_at_400_C": {"r²SCAN+rVV10": 1.22, "rev-vdW-DF2": 1.16, "optB88-vdW": 1.14}, "log10_rate_constant_per_second": {"r²SCAN+rVV10": [1.5, 4.1, 5.8], "rev-vdW-DF2": [2.1, 4.5, 6.1], "optB88-vdW": [2.3, 4.7, 6.3], "spread": [0.8, 0.6, 0.5]}}, "log10_reverse_rate_constant_per_second": {"r²SCAN+rVV10": [4.9, 6.7, 7.9], "rev-vdW-DF2": [4.7, 6.6, 7.8], "optB88-vdW": [5.3, 7.0, 8.2], "spread": [0.6, 0.4, 0.4]}, "log10_rate_of_first_reaching_its_product_per_site_per_second": {"r²SCAN+rVV10": [1.5, 3.8, 4.0], "rev-vdW-DF2": [2.1, 2.5, 1.8], "optB88-vdW": [2.3, 3.8, 3.2], "spread": [0.8, 1.3, 2.2]}, "log10_rate_per_site_per_second": {"r²SCAN+rVV10": [-3.4, -2.6, -3.2], "rev-vdW-DF2": [-2.6, -4.1, -6.0], "optB88-vdW": [-3.0, -2.9, -4.9], "spread": [0.8, 1.5, 2.8]}}]}}, "run_times": ["annealing of the layer with the learned potential PET-MAD and D3(BJ), 2 runs (124 to 128 atoms): 201 to 407 s each on 16 vCPUs (AMD EPYC).", "search for the precursor's poses on the layer with the learned potential PET-MAD and D3(BJ), 2 runs (130 to 134 atoms): 472 to 603 s each on 16 vCPUs (AMD EPYC, Intel Xeon).", "search for the precursor's reaction in the layer with the learned potential PET-MAD and D3(BJ), 4 runs (130 to 134 atoms): 1,718 to 4,225 s each on 16 vCPUs (AMD EPYC, Intel Xeon).", "r²SCAN+rVV10 relaxation of a molecule in the DFT code, with the learned potential PET-MAD choosing the steps (6 atoms): 104 s on 8 vCPUs (AMD EPYC).", "r²SCAN+rVV10 single point of a molecule in the DFT code, with a search for lower electronic states (6 atoms): 59 s on 8 vCPUs (AMD EPYC).", "r²SCAN+rVV10 relaxation, with the learned potential PET-MAD choosing the steps, 10 runs (130 to 134 atoms): 455 to 3,318 s each on 32 vCPUs (AMD EPYC, Intel Xeon).", "anneals by molecular dynamics, and relaxations with a learned potential, and not DFT, 8 runs (130 to 134 atoms): 107 to 215 s each on one shared H100.", "r²SCAN+rVV10 single point, with a search for lower electronic states, 9 runs (130 to 134 atoms): 491 to 2,116 s each on 32 vCPUs (AMD EPYC, Intel Xeon).", "r²SCAN+rVV10 relaxation, with the learned potential PET-MAD choosing the steps, 5 runs (124 to 128 atoms): 78 to 759 s each on 16 vCPUs (AMD EPYC, Intel Xeon).", "r²SCAN+rVV10 single point, with a search for lower electronic states, 2 runs (124 to 128 atoms): 1,357 to 2,423 s each on 16 vCPUs (Intel Xeon).", "r²SCAN+rVV10 search for a saddle in the DFT code, with the learned potential PET-MAD choosing the steps, 3 runs (130 to 134 atoms): 1,342 to 2,423 s each on 32 vCPUs (AMD EPYC, Intel Xeon).", "r²SCAN+rVV10 held relaxation, with the learned potential PET-MAD choosing the steps, 2 runs (134 atoms): 993 to 2,280 s each on 32 vCPUs (AMD EPYC, Intel Xeon).", "rev-vdW-DF2 single point, with a search for lower electronic states, 2 runs (124 to 128 atoms): 444 to 506 s each on 16 vCPUs (AMD EPYC).", "optB88-vdW single point, with a search for lower electronic states, 2 runs (124 to 128 atoms): 439 to 449 s each on 16 vCPUs (AMD EPYC).", "rev-vdW-DF2 single point of a molecule in the DFT code, with a search for lower electronic states (6 atoms): 35 s on 8 vCPUs (AMD EPYC).", "optB88-vdW single point of a molecule in the DFT code, with a search for lower electronic states (6 atoms): 36 s on 8 vCPUs (AMD EPYC).", "rev-vdW-DF2 single point, with a search for lower electronic states, 9 runs (130 to 134 atoms): 235 to 865 s each on 32 vCPUs (AMD EPYC, Intel Xeon).", "optB88-vdW single point, with a search for lower electronic states, 9 runs (130 to 134 atoms): 235 to 701 s each on 32 vCPUs (AMD EPYC, Intel Xeon)."]}